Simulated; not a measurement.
{"formula": "Si64Se", "space_group": "P-43m", "property": "Bader charges", "method": {"name": "r²SCAN, with Bader's analysis of the density", "program": "our DFT code", "known_error": "In our tests on over 100 crystals, our DFT code's and VASP's mean charges of an element differed by 0.01 e in the median, and by about 0.3 e at most, in perchlorates, where our DFT code's match a calculation with all the electrons."}, "notes": ["Sites are numbered by element in the order of the structure's list, and are given only where an element's atoms differ by 0.05 e or more.", "A Bader charge is not an oxidation state: in a salt it's usually smaller, and in an alloy it also counts how the atoms share the space.", "Our own script averages the atoms' charges, and gives any maximum of the density on a bond between two like atoms of a non-metal or metalloid to those atoms.", "Electrons between the atoms, as in an electride, count as an atom's unless the density has a maximum there.", "The remaining notes are on the crystal's structure and ground state.", "r²SCAN can give a metal moments that are too large, or that the real one lacks, and can choose the wrong order."], "caution": "The crystal's structure or ground state is in some doubt; see the notes after the results.", "values": {"mean_charges_e": {"Si": 0.01, "Se": -0.76}, "charges_of_unlike_sites_e": {"Si1": 0.16, "Si2": -0.06, "Si3": 0.0, "Si4": 0.0, "Si5": 0.02, "Si6": 0.01, "Si7": 0.0, "Si8": 0.01, "Si9": 0.01}, "mean_basin_volumes_Å3": {"Si": 20.2, "Se": 19.8}}, "structure": {"cell": {"a": 10.947}, "sites": [["Si", "4e", 0.1309, 0.1309, 0.1309], ["Si", "4e", 0.2555, 0.2555, 0.2555], ["Si", "4e", 0.6251, 0.6251, 0.6251], ["Si", "4e", 0.7501, 0.7501, 0.7501], ["Si", "6f", 0.2572, 0, 0], ["Si", "6g", 0.2502, 0.5, 0.5], ["Si", "12h", 0.2512, 0.5, 0], ["Si", "12i", 0.1261, 0.1261, 0.6224], ["Si", "12i", 0.3763, 0.3763, 0.125], ["Se", "1a", 0, 0, 0]], "relaxed_in": "r²SCAN", "starting_structure": "a calculated one from the Open Quantum Materials Database"}, "ground_state": {"method": "r²SCAN", "program": "our DFT code", "energy_above_hull_meV_per_atom": 96, "magnetic_order": "antiferromagnetic", "kind_of_order_is_decided_in_this_method": false}, "notes_on_the_results": {"notes": ["The remaining notes are on the crystal's structure and ground state.", "The magnetic order is undecided, since the lowest states are too close to rank with confidence."]}, "run_times": {"this_property": ["Our DFT code, r²SCAN single point with Bader charges (130 atoms, 128 k-points, spin-polarised): 25 min on 16 vCPUs (AMD EPYC)."]}}